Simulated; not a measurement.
{"formula": "FeCu5Au6", "space_group": "Immm", "property": "electric field gradients and quadrupole couplings", "method": {"name": "r²SCAN", "program": "dft", "known_error": "These runs use the DFT code's usual PAW data, as the ground state did."}, "notes": ["The gradients are for atoms at rest. Vzz is the tensor's principal value of largest size. A coupling is the size of eQVzz/h, for the isotope's tabulated quadrupole moment Q (Stone, IAEA, INDC(NDS)-0833, 2021). A site's number counts its element's sites in the structure's order.", "Spin–orbit coupling is left out, which can move the gradients at and beside Au. In our tests it moved some heavy elements' by next to nothing, and Bi's in Bi₂Se₃ by over half.", "The remaining notes are on the crystal's structure and ground state.", "r²SCAN puts the magnetic metals Cr, Fe and Co too low in energy beside many of their compounds, so one that has been made can seem unstable, most of all where that element is among its competing phases.", "r²SCAN can give a metal moments that are too large, or that the real one lacks, and can choose the wrong order."], "caution": "Some of these results are doubtful; see the notes after them.", "values": {"sites": {"Fe": {"Vzz_1e21_V_per_m2": 2.87, "asymmetry": 0.21}, "Cu1": {"Vzz_1e21_V_per_m2": 0.19, "asymmetry": 0.5, "isotope": "63Cu", "quadrupole_coupling_size_MHz": 1.02, "highest_NQR_line_MHz": 0.529}, "Cu2": {"Vzz_1e21_V_per_m2": -0.14, "asymmetry": 0.97, "isotope": "63Cu", "quadrupole_coupling_size_MHz": 0.729, "highest_NQR_line_MHz": 0.418}, "Cu3": {"Vzz_1e21_V_per_m2": 0.32, "asymmetry": 0.01, "isotope": "63Cu", "quadrupole_coupling_size_MHz": 1.72, "highest_NQR_line_MHz": 0.859}, "Au1": {"Vzz_1e21_V_per_m2": -2.85, "asymmetry": 0.31, "Vzz_axis": "towards a neighbouring Au", "isotope": "197Au", "quadrupole_coupling_size_MHz": 37.7, "highest_NQR_line_MHz": 19.2}, "Au2": {"Vzz_1e21_V_per_m2": -4.44, "asymmetry": 0.57, "isotope": "197Au", "quadrupole_coupling_size_MHz": 58.7, "highest_NQR_line_MHz": 30.9}}}, "structure": {"cell": {"a": 4.454, "b": 5.901, "c": 13.381}, "sites": [["Fe", "2a", 0, 0, 0], ["Cu", "2d", 0.5, 0, 0.5], ["Cu", "4i", 0, 0, 0.3331], ["Cu", "4j", 0.5, 0, 0.1651], ["Au", "4h", 0, 0.2485, 0.5], ["Au", "8l", 0, 0.2509, 0.1676]], "relaxed_in": "r²SCAN", "starting_structure": "a calculated one from the Alexandria database"}, "ground_state": {"method": "r²SCAN", "program": "dft", "energy_above_hull_meV_per_atom": 35, "magnetic_order": "antiferromagnetic"}, "notes_on_the_results": {"notes": ["At Au1, a coarser mesh of k-points changes the gradient by 6%.", "By Löwdin's projections in the DFT code, Au1's d orbitals hold 9.74 electrons, and dxy + dx²−y² − (dxz + dyz)/2 − dz² is 0.00, with z along the axis of Vzz; Au2's d orbitals hold 9.76 electrons, and dxy + dx²−y² − (dxz + dyz)/2 − dz² is 0.00, with z along the axis of Vzz. These counts move charge from anions to cations, so they compare only between sites with like neighbours, and to about 0.03 electron. A positive imbalance makes Vzz more positive, but uneven p orbitals, which aren't counted, often outweigh it.", "The gradient at Au1 and Au2 is less sure than the known error says. Those of linear gold(I) were 11 to 38% too small, and those of square-planar gold(III) up to 1.9 mm/s off, most of all where the measured one is near zero.", "At Fe, Cu1, Cu2 and Cu3, a coarser mesh of k-points may change the gradient by up to a quarter, or by 0.04 × 10²¹ V/m² where it is small.", "The gradients are those of the magnetic state, whose order, uneven filling of the orbitals or slight distortion can give a site a gradient or an asymmetry that the structure's symmetry forbids. Where it makes a site's atoms differ, the largest is given. Vzz runs from −4.44 to −3.42 at Au2. An NQR line leaves out the hyperfine field of that order, which would split it.", "Where the asymmetry is near 1, Vzz's sign and axis say little.", "The remaining notes are on the crystal's structure and ground state.", "In its magnetic order, a distortion shifts atoms by up to 0.02 Å, which is averaged out in the structure that is given."]}, "run_times": {"this_property": ["r²SCAN single point with electric field gradients (24 atoms, 600 k-points, spin-polarised): 12 min on 16 vCPUs (Intel Xeon).", "r²SCAN single point with electric field gradients on a coarser k-mesh as a check (24 atoms, 288 k-points, spin-polarised): 6.7 min on 16 vCPUs (Intel Xeon).", "r²SCAN single point (24 atoms, 288 k-points, spin-polarised): 2.8 min on 16 vCPUs (Intel Xeon).", "Together these used 5.7 vCPU-hours."]}}